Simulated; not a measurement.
{"property": "adsorption energy", "adsorbate": "Mo(CO)6", "adsorbate_name": "hexacarbonylmolybdenum", "adsorbate_formula": "C6MoO6", "surface": "bare hexagonal La₂O₃(0001)", "series": ["Adsorption of compounds of Mo on bare hexagonal La₂O₃(0001), changing the ligands", "Adsorption of Mo(CO)6 on bare oxides, changing the oxide"], "definition": "The energy of the slab with one adsorbate, less those of the relaxed clean slab and the free adsorbate, so that a negative one means binding. It has no zero-point, thermal or spin–orbit term.", "method": "Plane-wave PAW DFT, with a dipole correction and Gaussian smearing of 0.01 eV, extrapolated to none. r²SCAN+rVV10 relaxed the slabs at a cutoff of 570 eV with the Γ point. rev-vdW-DF2, RPBE-D3, HSE06-D3 and ωB97M-V are self-consistent single points on those structures, at 510 eV (570 for ωB97M-V). D3 is the dftd3 library's, with zero damping for RPBE and Becke–Johnson damping for HSE06. The free adsorbate is in a box, at Γ, relaxed from a conformer that the learned potential OrbMol chose. The DFT code's cutoffs are the middle of a smooth edge, and its single points have its search for lower electronic states. The slab's runs have no spin, and that with the adsorbate was tested for a magnetic state.", "slab": "The slab was cut from the bulk crystal, with 2 layers of five planes, of which the lowest is held. Its back is bare and relaxed. Its cell has 54 O and 36 La, and one adsorbate on one side, which is 0.83 per nm².", "search": "The learned potential PET-MAD with D3 and another learned potential proposed poses from 240 starts and 64 further moves. DFT took a few steps in 10 trials, and went on to relax 5. The search was for the whole molecule, and didn't look for its reactions, whose products may lie much lower. Starts were put in contact, so a barrier may lie between the gas and a structure here.", "known_errors": "Against 25 measured energies of small molecules on bare MgO, TiO₂ and ZnO, r²SCAN+rVV10 passed our check. It missed them by 0.12 eV on average (20% of their mean), always binding too strongly, and changes between like cases by 0.08 eV (23%). The other methods' errors in the energies were 9% in rev-vdW-DF2, 17% in RPBE-D3, 24% in HSE06-D3 and 19% in ωB97M-V. None of those adsorbates had Mo, so this case counts as unchecked. In 76 adsorptions of molecules on silicon and, less often, its oxide and nitride, mostly weak ones, the mean differences from our values corrected to CCSD(T) were 8% (0.05 eV) for r²SCAN+rVV10, 10% for rev-vdW-DF2, 12% for ωB97M-V, 15% for RPBE-D3 and 17% for HSE06-D3. In 70 random cases, two searches that were at least as thorough as this one differed by over 0.05 eV in five (by up to 1.2 eV, or about 50%), and in a sixth only one of them found a minimum with the molecule whole. So a lower structure is missed in a few per cent or more. In 25 cases, 1.3 to 2 times the area moved the energy by 0.02 eV on average (1%), and 0.19 at most. In 27 cases on nine crystalline faces, a slab half as thick again moved it by 0.01 eV on average (1%) and 0.08 at most, but on rutile TiO₂(110) the thickness moved it by up to 0.3 eV (12%).", "adsorption_energy_eV": {"r²SCAN+rVV10": -1.13, "rev-vdW-DF2": -0.71, "RPBE-D3": -0.27, "HSE06-D3": -1.36, "ωB97M-V": -0.94}, "agreement": "The 5 functionals agree on the sign. They span 1.09 eV, or 96% of r²SCAN+rVV10's value.", "in_r²SCAN+rVV10": {"geometry": {"about": "A bond here is a distance within 0.4 Å of the sum of two covalent radii, or 0.3 Å with H.", "binding": "1 of its O is bonded to 3 La of the surface; 1 of its C is bonded to 1 O of the surface; 3 of its O are each bonded to 1 La of the surface; 1 of its C is bonded to 1 La of the surface. Within the slab 2 La–O bonds opened.", "bonds_to_the_surface": {"adsorbate O (which had bonds to 1 C) to surface La (which had bonds to 6 O)": {"ang": [2.53, 2.53, 2.73, 2.94, 3.07, 3.1], "bond_index_ICOBI": [0.32, 0.32, 0.2, 0.13, 0.1, 0.08]}, "adsorbate C (which had bonds to 1 Mo and 1 O) to surface O (which had bonds to 3 La)": {"ang": [1.25], "bond_index_ICOBI": [1.54]}, "adsorbate C (which had bonds to 1 Mo and 1 O) to surface La (which had bonds to 6 O)": {"ang": [3.06], "bond_index_ICOBI": [0.12]}}, "height_of_its_lowest_O_over_the_outermost_O_ang": 0.28, "its_most_changed_bonds_free_and_adsorbed_ang": {"Mo–C": [[2.054, 2.262], [2.054, 1.976], [2.054, 2.101], [2.054, 2.026]], "C–O": [[1.141, 1.347], [1.141, 1.17], [1.141, 1.155], [1.141, 1.154]]}, "largest_move_in_the_slab_but_for_H_ang": {"O": 2.33}, "shortest_distance_to_its_periodic_images_ang": 5.63}, "parts_of_the_energy_eV": {"straining_the_slab": 5.81, "straining_the_adsorbate": 3.22, "between_its_periodic_images_without_the_slab": -0.01, "joining_the_two_in_those_shapes": -10.15}, "rVV10's_term_within_the_whole_eV": -0.63, "bader_charges_e": {"net_on_the_adsorbate's_atoms": -0.37, "at_its_closest_bonds_before_and_after": {"surface O (which had bonds to 3 La)": [-1.38, -1.27], "adsorbate C (which had bonds to 1 Mo and 1 O)": [0.93, 1.21], "adsorbate O (which had bonds to 1 C)": [-1.18, -1.33], "surface La (which had bonds to 6 O)": [2.09, 2.08]}}, "dipole_of_the_free_adsorbate_debye": 0.0, "shift_of_the_vacuum_level_on_adsorption_eV": 0.93, "other_relaxed_structures": [{"binding": "4 of its O are each bonded to 1 La of the surface; 1 of its C is bonded to 1 O of the surface; 1 of its C is bonded to 1 La of the surface.", "closest_bonds": ["adsorbate O (which had bonds to 1 C) to surface La (which had bonds to 6 O), 2.53 Å", "adsorbate C (which had bonds to 1 Mo and 1 O) to surface O (which had bonds to 3 La), 1.35 Å"], "energy_from_the_same_zero_eV": -1.13}, {"binding": "Its O is near enough to the surface's La for a long or partial bond.", "closest_bonds": ["adsorbate O (which had bonds to 1 C) to surface La (which had bonds to 6 O), 3.21 Å"], "energy_from_the_same_zero_eV": -0.55}], "structure": {"about": "In Å, from the slab's nearest atom, with z along the outward normal.", "cell_ang": [[11.786, 0.0, 0.0], [-5.893, 10.207, 0.0], [0.0, 0.0, 31.0]], "adsorbate": ["Mo -2.81 -0.35 1.26", "C -3.70 1.43 0.89", "O -4.25 2.38 0.52", "C -1.21 0.25 -0.22", "O -1.46 0.85 -1.39", "C -4.35 -1.15 0.31", "O -5.31 -1.66 -0.11", "C -1.39 0.39 2.61", "O -0.65 0.78 3.39", "C -3.89 -0.82 2.91", "O -4.49 -1.08 3.85", "C -1.92 -2.15 0.93", "O -1.47 -3.13 0.52"], "nearest_atoms_of_the_slab": ["O 0.00 0.00 0.00", "La -3.35 -0.41 -2.48", "La -1.27 3.16 -2.43", "La 0.77 -0.38 -2.38", "O -7.25 -2.68 -1.97", "La -1.25 -3.81 -2.33", "O -3.24 -2.68 -2.07", "La -5.21 3.07 -2.31", "O -5.24 0.79 -1.97", "La -5.25 -3.78 -2.37", "O -3.12 1.89 -3.86", "O -3.23 4.21 -1.83", "La -7.18 -0.39 -2.39", "O -1.24 -1.28 -3.84", "O 0.70 -2.65 -1.90", "O 0.56 1.89 -3.80", "O -1.29 -6.05 -1.71", "O -5.24 -1.48 -3.91"]}}, "orbital_levels_from_the_vacuum_eV": {"about": "A thin slab's edges differ from a thick crystal's, and may be those of either face. An empty level within 1.2 eV of the vacuum is left out.", "r²SCAN+rVV10": {"clean_slab_over_the_whole_zone": {"highest_filled": -5.74, "lowest_empty": -1.34}, "free_adsorbate": {"highest_filled": -6.56, "lowest_empty": -2.65}, "clean_slab_on_the_mesh": {"highest_filled": -5.81, "lowest_empty": -1.34}, "with_the_adsorbate_on_the_mesh": {"highest_filled": -6.11, "lowest_empty": -2.81, "shares_of_those_on_the_adsorbate": [0.96, 0.87]}}, "HSE06": {"clean_slab_over_the_whole_zone": {"highest_filled": -6.36}, "free_adsorbate": {"highest_filled": -6.91, "lowest_empty": -2.27}, "clean_slab_on_the_mesh": {"highest_filled": -6.44}, "with_the_adsorbate_on_the_mesh": {"highest_filled": -6.46, "lowest_empty": -2.41, "shares_of_those_on_the_adsorbate": [0.97, 0.88]}}}, "runs_below": "They are those on the slab with its adsorbate, and any that ran out of memory. The references' had like inputs, and are left out with their warnings. The first steps were stopped after six on purpose, which the DFT code can call a failure.", "run_times": ["relaxations with a learned potential, and not DFT (103 atoms): 26 s on one shared H100.", "search for poses with the learned potential PET-MAD-S 1.6.0 and D3 (103 atoms): 2,113 s on 16 vCPUs (AMD EPYC).", "r²SCAN+rVV10 first steps from several poses in the DFT code, 3 runs (103 atoms): 312 to 785 s each on 8 vCPUs (Intel Xeon).", "r²SCAN+rVV10 relaxation, 5 runs (103 atoms): 97 to 470 s each on 8 vCPUs (AMD EPYC, Intel Xeon).", "r²SCAN+rVV10 single point, 3 runs (103 atoms): 264 to 478 s each on 8 vCPUs (AMD EPYC, Intel Xeon).", "rev-vdW-DF2 and RPBE single points (103 atoms): 85 s on 8 vCPUs (Intel Xeon).", "HSE06 single point (103 atoms): 362 s on 8 vCPUs (AMD EPYC).", "ωB97M-V single point (103 atoms): 1,849 s on 8 vCPUs (Intel Xeon)."]}